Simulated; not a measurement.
{"formula": "Si(NH2)2F2", "space_group": "C2/m", "property": "relaxed structure and formation energy", "method": {"name": "r²SCAN+rVV10", "program": "dft", "known_error": "On molecular and organic crystals with hydrogen in our tests, none with a Hubbard U, it put 14 formation energies 0.1 eV per atom below their measured enthalpies, and made volumes 5% too small, on average. Its competing phases and elements may have used any of our builds. Put on one zero, their energies agreed within 0.13 meV per atom in nine of ten, but about one magnetic run in fifty ended in another state."}, "notes": ["A learned potential took the relaxation's first steps, and DFT finished it. No distortion of lower symmetry was looked for, except any that an order of spins or orbitals brings, so the crystal may be unstable against one.", "The hull is built from a list of measured and predicted phases of these elements, in the same method. Most of those were relaxed by a learned potential and then loosely by DFT, which in a few left the potential's cell as it was.", "The formation energy leaves out zero-point energy, which matters with so much hydrogen, and in our tests those of compounds rich in N–H bonds lay 0.06 to 0.19 eV per atom below their measured enthalpies.", "A label such as H1 counts that element's sites, in the structure's order.", "Our list of phases has no other structure of this formula, so none was compared.", "The gap in r²SCAN+rVV10 is typically 20 to 30% too narrow, by our tests."], "values": {"formation_energy_eV_per_atom": -1.444, "energy_above_hull_meV_per_atom": 0, "cohesive_energy_eV_per_atom": 4.28, "band_gap_eV": 6.35, "gap_is_direct": false, "least_direct_gap_eV": 6.39, "density_g_per_cm3": 2.44, "volume_Å3_per_atom": 7.43, "magnetic_order": "none", "dimensions_of_bonding": 1, "is_polar": false, "nearest_neighbours_Å": {"N–H": 1.02, "Si–F": 1.7}, "neighbours": {"Si": "2 F at 1.70 Å (180° apart) and 4 N at 1.89 Å [SiF₂N₄ octahedron, angles 83 to 97°]", "N": "2 H at 1.02 Å (108° apart) and 2 Si at 1.89 Å (Si–N–Si 97°)", "H1": "1 N at 1.02 Å, facing 1 F at 1.95 Å (N–H···F 177°)", "H2": "1 N at 1.02 Å, facing 2 F at 2.23 Å (N–H···F 141°)", "F": "1 Si at 1.70 Å"}, "shortest_distances_of_other_pairs_Å": {"Si–Si": 2.83}, "lowest_mixture_of_other_formulas": [{"formula": "Si(NH3)2F4", "space_group": "P2_1/c", "share_of_atoms": 0.542, "formation_energy_eV_per_atom": -1.666, "structure_is_from": "the Materials Project"}, {"formula": "Si(NH3)2F4·2NH3", "space_group": "Cmce", "share_of_atoms": 0.292, "formation_energy_eV_per_atom": -1.173, "structure_is_from": "the Materials Project"}, {"formula": "Si2N3H", "space_group": "Cmc2_1", "share_of_atoms": 0.167, "formation_energy_eV_per_atom": -1.14, "structure_is_from": "Alexandria"}], "energy_above_that_mixture_meV_per_atom": -9}, "structure": {"cell": {"a": 10.153, "b": 2.832, "c": 4.842, "beta": 106.04}, "sites": [["Si", "2a", 0, 0, 0], ["N", "4i", 0.3983, 0, 0.785], ["H", "4i", 0.2988, 0, 0.7913], ["H", "4i", 0.3987, 0, 0.5751], ["F", "4i", 0.1059, 0, 0.7838]], "relaxed_in": "r²SCAN+rVV10", "before_relaxation": {"source": "a calculated one from the Open Quantum Materials Database", "space_group": "C2/m", "cell": {"a": 9.882, "b": 2.802, "c": 4.696, "beta": 106.44}, "sites": [["Si", "2a", 0, 0, 0], ["N", "4i", 0.3951, 0, 0.7772], ["H", "4i", 0.2923, 0, 0.7851], ["H", "4i", 0.3951, 0, 0.5591], ["F", "4i", 0.1107, 0, 0.7754]]}}, "notes_on_the_results": {"notes": ["Through its 4 N and 2 F, Si shares edges with 2 Si.", "The strongest bonds, judged by their lengths, form chains, and the shortest contact between those is H–F at 1.95 Å. Between atoms other than H it is N–F at 2.97 Å.", "The formation energy is relative to diamond Si, N₂ molecules, H₂ molecules and F₂ molecules.", "No moments survive from a start with parallel spins.", "The band gap is indirect, from the zone-boundary point k = (1, 0, 0) to Γ. The least direct gap lies at Γ. Here k is in the reciprocal axes of the conventional cell."]}, "run_times": {"relaxation_and_ground_state": ["The learned potential PET-MAD, first guess at the structure, which DFT may not use (9 atoms): 12 s on 4 vCPUs (AMD EPYC).", "r²SCAN+rVV10 single point (9 atoms, 135 k-points, spin-polarised): 9 s on 4 vCPUs (Intel Xeon).", "r²SCAN+rVV10 relaxation (9 atoms, 135 k-points, 10 steps): 25 s on 4 vCPUs (Intel Xeon).", "r²SCAN+rVV10 relaxation (9 atoms, 600 k-points, 2 steps): 9 s on 16 vCPUs (Intel Xeon).", "r²SCAN+rVV10 single point with band energies (9 atoms, 128 k-points, bands at 279 k-points): 5 s on 16 vCPUs (Intel Xeon).", "r²SCAN+rVV10 single point with band energies (9 atoms, 128 k-points, bands at 20 k-points): 6 s on 4 vCPUs (Intel Xeon).", "Together these used 7.2 vCPU-minutes."]}}